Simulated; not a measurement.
{"formula": "InGeSe", "space_group": "R-3m", "property": "point defect", "of": {"defect": "In vacancy"}, "method": {"name": "HSE06 supercell at one k-point, with the atoms held where r²SCAN+rVV10 left them after a search in PBEsol, and corrected for its size", "program": "VASP 6.6.1, with our DFT code for the band gap and the permittivities, and pydefect 0.10.1 for the correction", "known_error": "This sort of defect wasn't checked systematically, but donors' levels deeper than 0.1 eV were 0.3 eV from measured ones on average, and anion vacancies' 0.5 eV."}, "notes": ["Only the nearest neighbours are listed, so longer bonds may be left out.", "A shallow level's depth isn't the hybrid's own, since the model takes its mass and permittivity from the study in r²SCAN."], "caution": "Some of these results are doubtful; see the notes after them.", "structure": {"cell": {"a": 4.016, "c": 35.146}, "sites": [["In", "6c", 0, 0, 0.2529], ["Ge", "6c", 0, 0, 0.1784], ["Se", "6c", 0, 0, 0.3779]], "relaxed_in": "r²SCAN+rVV10", "starting_structure": "a calculated one from the Alexandria database"}, "values": {"host_band_gap_eV": 0.75, "stable_charges": [0, -1], "further_charges_may_be_stable": true, "transition_levels": [{"charges": "0/-1", "above_valence_band_eV": 0.02, "below_conduction_band_eV": 0.72, "kind": "shallow acceptor"}]}, "ground_state": {"method": "r²SCAN+rVV10", "program": "our DFT code", "energy_above_hull_meV_per_atom": 6, "magnetic_order": "none"}, "notes_on_the_results": {"notes": ["Charges from +3 to −3 were calculated, in a supercell of 48 atoms whose images lie 10.6 Å apart. There, at one mean-value k-point, away from Γ, VASP relaxed 22 defect structures with PBEsol, and then, with r²SCAN+rVV10, the best at each charge that the defect held. A relaxation stops, often at its first step in the second functional, once it is predicted to gain under 4 meV more in the first or 8 meV in the second, and that gain is counted. One that runs out of steps may have up to 50 meV left. The size correction (after Kumagai and Oba) uses a static permittivity of 8.6 to 12.0 by axis, from our DFT code's perturbation theory with r²SCAN. That functional gives this crystal a direct gap of only 0.43 eV, so the permittivity is a rough one, from a coarse k-mesh that avoids the points of high symmetry.", "VASP then ran HSE06 on four of the defect's structures and on the perfect cell, with the atoms held. Those are the states that were stable in r²SCAN or might become so, and the hybrid hasn't tested any other charge. The valence-band top is the perfect cell's highest level, moved by r²SCAN's step from its k-point to the true top, and the gap of 0.7 eV is HSE06's by our DFT code.", "As the Fermi level rises through the gap, the defect's charge goes from 0 to −1. (0/−1) is shallow: no deeper state of its hole was found, and a hydrogen-like model with a calculated band mass of 0.2 free-electron masses binds it by roughly 0.023 eV. No positive state was found to be stable in the gap.", "Counting from the valence-band top, the study from r²SCAN+rVV10's energies, in the same gap, has (0/−1) shallow, about 0.023 eV from the valence-band top by a hydrogen-like model.", "At a charge of −1, one Se atom nearby moves 1.6 Å towards the site, and then has 1 Ge at 2.57 Å and 2 In at 2.74 Å.", "In HSE06 some of the charge is in a band at a charge of 0, so that state is left out.", "These further numbers aren't settled. A state at a charge of 0 isn't counted, since some of the charge is in a band. If it is counted, then by HSE06's own states, at 0, −1, −2 and −3, (0/−1) lies 0.18 eV inside the valence band. The energy of so spread a hole depends on the cell. At its one k-point, the perfect crystal's highest filled level lies 0.53 eV below the valence-band top, and the hole gains up to 0.10 eV by exchange with itself.", "The study in r²SCAN has these doubts, which the hybrid hasn't tested. Two or more of the vacancy's holes can bond the anions around it in many ways, and the search began from few of those. In our tests on cations' vacancies a wider one lowered some states by over 1 eV, and changed the stable charges of 25 of 38, mostly by adding a positive one low in the gap. So at the charges that hold that many holes the energy may be too high, and a stable charge or a level may be missing or wrong.", "The remaining notes are on the crystal's structure and ground state.", "In r²SCAN+rVV10, a gap as narrow as this crystal's is often half the real one, or less."]}, "run_times": {"this_property": ["Our DFT code, r²SCAN single point, 2 runs (6 atoms): 4 s (100 k-points) and 13 s (338 k-points) on 4 vCPUs.", "Our DFT code, r²SCAN single point with band energies, 3 runs (6 atoms): from 6 s (98 k-points, bands at 4 k-points) to 8 s (169 k-points, bands at 88 k-points) on 4 vCPUs, summing to 21 s.", "Our DFT code, HSE06 single point (6 atoms, 98 k-points): 21 s on 16 vCPUs (AMD EPYC).", "Our DFT code, r²SCAN DFPT permittivity and Born charges with their ground state (6 atoms, 64 k-points): 5.1 min on 4 vCPUs (AMD EPYC).", "Our DFT code, r²SCAN DFPT Γ-point phonons with their ground state (6 atoms, 64 k-points): 9.5 min on 4 vCPUs (AMD EPYC).", "pydefect, finite-size charge corrections, 26 runs: 2 to 3 s each on 4 vCPUs (Intel Xeon), summing to 54 s.", "Its runs, timed or not, include those on the perfect crystal, and the semilocal search for the defect's structures."]}}